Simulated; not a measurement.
{"formula": "Na3Ce2YS6", "space_group": "C2/m", "property": "refractive index and optical absorption", "method": {"name": "r²SCAN by independent particles, moved to HSE06's gap, without excitons, local fields, phonons or spin–orbit coupling", "program": "dft", "known_error": "We have no test on magnets, and in our tests on 54 other crystals with direct gaps over 1.2 eV, it missed the refractive index measured below the gap by 3% on average."}, "notes": ["Spin–orbit coupling, which is left out, splits a partly filled f shell, and may change the gap and this spectrum markedly.", "The onsets share the error of HSE06's gap. We have no test on such magnets, and in our tests on 44 magnetic insulators of 3d metals HSE06 missed the measured gap by 0.7 eV on average.", "Coordinates of k are in the reciprocal axes of the conventional cell.", "The remaining notes are on the crystal's structure and ground state.", "r²SCAN leaves the 4f electron of trivalent Ce at the Fermi level, which can make an insulator a metal. A partly filled 4f shell has several states in r²SCAN, and a calculation can end in one that is up to 0.1 eV per atom above the lowest.", "Beside the open 4f shell of trivalent Ce, Eu or Yb, the gap in r²SCAN usually opens at the 4f levels, and was 4 to 8 times too narrow in our tests on five oxides.", "r²SCAN can choose the wrong magnetic order, or give one to a crystal that really has none."], "caution": "Some of these results are doubtful; see the notes after them.", "structure": {"cell": {"a": 7.11, "b": 12.321, "c": 7.033, "beta": 109.72}, "sites": [["Na", "2a", 0, 0, 0], ["Na", "4g", 0, 0.3337, 0], ["Ce", "4h", 0, 0.1666, 0.5], ["Y", "2d", 0, 0.5, 0.5], ["S", "4i", 0.2536, 0, 0.7314], ["S", "8j", 0.2396, 0.3381, 0.7332]], "relaxed_in": "r²SCAN", "starting_structure": "a calculated one from the Alexandria database"}, "values": {"refractive_index_at_long_wavelengths": 2.06, "electronic_permittivity": 4.25, "refractive_index_at_589_nm": 2.12, "refractive_index_at_589_nm_by_polarisation": {"perpendicular to the ab plane": 2.04, "along a": 2.17, "along b": 2.17}, "birefringence_at_long_wavelengths": 0.107, "birefringence_at_589_nm": 0.126, "abbe_number": 21, "onset_of_direct_absorption_at_1_per_μm_eV": 2.95, "onset_above_band_gap_eV": 0.06, "onset_of_direct_absorption_at_10_per_μm_eV": 5.43, "direct_absorption_at_589_nm_per_μm": 0, "efficiency_of_an_ideal_solar_cell_0.5_μm_thick_by_direct_absorption_percent": 4.6}, "ground_state": {"method": "r²SCAN", "program": "dft", "energy_above_hull_meV_per_atom": 4, "magnetic_order": "ferromagnetic", "kind_of_order_is_decided_in_this_method": false}, "notes_on_the_results": {"notes": ["Every transition is moved up by 2.09 eV, which makes the least direct gap 2.92 eV, as in HSE06. The band gap in HSE06 is 2.89 eV, and without phonons nothing is absorbed between the two.", "The transition across r²SCAN's least direct gap, at the zone-boundary point k = (0, 1, 0), is weak: its Kane energy 2|p|²/m is 0.03 eV, as a mean over polarisations. The first transition at that point whose mean Kane energy is 1 eV or more lies 2.55 eV higher.", "The polarisations' onsets lie close together: their spread, from where one reaches 1 per μm to where all do, is 0.04 eV.", "Up to 10 eV, the mean ε₂, smoothed by 0.1 eV, has peaks of 0.40 at 3.1 eV, 6.4 at 6.1 eV and 8.4 at 8.8 eV.", "Sunlight (AM1.5G) offers 2.5 mA/cm² above the band gap of 2.89 eV, of which a film 500 nm thick on a mirror, with no reflection at its front, absorbs 1.9. With only the radiative loss of a perfect absorber with that gap, a film's efficiency would be 4.6%. That is as uncertain as the absorption near the edge.", "The shift exceeds the gap that it corrects, so the strength of the absorption near the edge is uncertain. Where that absorption is strong, the index is uncertain too, even at long wavelengths. In a magnet one shift for all transitions is crude, and those within an ion's own shell, which colour many such crystals, are missing. r²SCAN misplaces the f levels of Ce, so the transitions from or to them are unreliable.", "The remaining notes are on the crystal's structure and ground state.", "The magnetic order is undecided, since the lowest states are too close to rank with confidence.", "The gap depends on the order: in r²SCAN and on the same k-points, another state, with opposed spins and no net moment, has a gap that is 0.11 eV wider."]}, "run_times": {"this_property": ["HSE06 single point with band energies (12 atoms, 3×3×3 k-mesh, bands at 6 k-points, spin-polarised): 2.5 min on 16 vCPUs (Intel Xeon).", "r²SCAN single point with independent-particle optics, 2 runs (12 atoms, 135 k-points, spin-polarised): 58 s (1 k-point for the optics, 48 empty bands) and 13 min (83 empty bands, k·p interpolation between the k-points) on 16 vCPUs (Intel Xeon).", "Together these used 4.4 vCPU-hours."]}}